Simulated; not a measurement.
{"formula": "CsInP", "space_group": "C2/m", "property": "refractive index and optical absorption", "method": {"name": "r²SCAN+rVV10 by independent particles, moved to HSE06's gap, without excitons, local fields, phonons or spin–orbit coupling", "program": "dft", "known_error": "In our tests on 54 crystals with direct gaps over 1.2 eV, it missed the refractive index measured below the gap by 3% on average, while Abbe numbers were about a quarter too high, and absorption near the edge was often only half the measured."}, "notes": ["The onsets share the error of HSE06's gap. In our tests on 150 semiconductors to which it gave 1 to 4 eV, HSE06 missed the measured gap by 0.3 eV on average, and was up to about 1 eV too narrow in ionic ones.", "Coordinates of k are in the reciprocal axes of the conventional cell."], "caution": "Some of these results are doubtful; see the notes after them.", "structure": {"cell": {"a": 11.31, "b": 4.27, "c": 8.246, "beta": 99.77}, "sites": [["Cs", "4i", 0.1177, 0, 0.3424], ["In", "4i", 0.377, 0, 0.0427], ["P", "4i", 0.1857, 0, 0.8029]], "relaxed_in": "r²SCAN+rVV10", "starting_structure": "a guess, made by putting other elements into another crystal's structure, and relaxing or resizing it with learned potentials"}, "values": {"refractive_index_at_long_wavelengths": 2.85, "electronic_permittivity": 8.1, "refractive_index_at_589_nm": 3.56, "refractive_index_at_589_nm_by_polarisation": {"nearly perpendicular to the ab plane": 3.06, "along b": 3.65, "at 7° from a": 3.94}, "birefringence_at_long_wavelengths": 0.416, "birefringence_at_589_nm": 0.886, "abbe_number": null, "onset_of_direct_absorption_at_1_per_μm_eV": 1.75, "onset_above_band_gap_eV": 0.61, "onset_of_direct_absorption_at_10_per_μm_eV": 2.2, "direct_absorption_at_589_nm_per_μm": 6.4, "efficiency_of_an_ideal_solar_cell_0.5_μm_thick_by_direct_absorption_percent": 15.9}, "ground_state": {"method": "r²SCAN+rVV10", "program": "dft", "energy_above_hull_meV_per_atom": 0, "magnetic_order": "none"}, "notes_on_the_results": {"notes": ["Every transition is moved up by 0.32 eV, which makes the least direct gap 1.73 eV, as in HSE06. The band gap in HSE06 is 1.14 eV, and without phonons nothing is absorbed between the two.", "The transition across r²SCAN+rVV10's least direct gap, at a point near k = (0.7, 0, −0.14), is allowed: its Kane energy 2|p|²/m is 1.45 eV, as a mean over polarisations.", "Some polarisation reaches 1 per μm at 1.73 eV, and at 2.08 eV all of them do, a spread of 0.35 eV. The first polarisation lies at 24° from a and the last at 31° from c, 87° apart.", "Up to 9 eV, the mean ε₂, smoothed by 0.1 eV, has a peak of 14 at 4.0 eV.", "Light of 589 nm lies above the direct gap, so the index there is the real part of a complex one, which we haven't tested and which can change fast with the wavelength. The mean index rises by 0.1449 from 656 to 486 nm, for an Abbe number of 17.7, which doesn't count, since the crystal absorbs at or near those wavelengths.", "Sunlight (AM1.5G) offers 42.8 mA/cm² above the band gap of 1.14 eV, of which a film 500 nm thick on a mirror, with no reflection at its front, absorbs 20.9 by direct transitions. With only the radiative loss of a perfect absorber with that gap, a film's efficiency would be 15.9%. With so indirect a gap a real film also absorbs with a phonon's help, as silicon does, and could be far more efficient.", "The remaining notes are on the crystal's structure and ground state.", "At its size, the gap in r²SCAN+rVV10 is typically 20 to 40% too narrow, by our tests, and can be under half the real one."]}, "run_times": {"this_property": ["HSE06 single point with band energies (6 atoms, 100 k-points, bands at 5 k-points): 16 s on 16 vCPUs (AMD EPYC).", "r²SCAN+rVV10 single point with independent-particle optics (6 atoms, 192 k-points, 62 bands, k·p interpolation between the k-points): 35 s on 4 vCPUs (AMD EPYC).", "r²SCAN+rVV10 single point with independent-particle optics (6 atoms, 192 k-points, 1 k-point for the optics, 11 empty bands): 17 s on 4 vCPUs (AMD EPYC).", "Together these used 7.7 vCPU-minutes."]}}